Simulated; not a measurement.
{"formula": "ZrCoSi", "space_group": "Cmcm", "property": "relaxed structure and formation energy", "method": {"name": "r²SCAN", "program": "dft", "known_error": "On magnetic metals in our tests, it missed measured formation enthalpies by 0.08 eV per atom and volumes by 2% on average. Its competing phases and elements may have used any of our builds. Put on one zero, their energies agreed within 0.13 meV per atom in nine of ten, but about one magnetic run in fifty ended in another state."}, "notes": ["A learned potential took the relaxation's first steps, and DFT finished it. No distortion of lower symmetry was looked for, except any that an order of spins or orbitals brings, so the crystal may be unstable against one.", "The hull is built from a list of measured and predicted phases of these elements, in the same method. Most of those were relaxed by a learned potential and then loosely by DFT, which in a few left the potential's cell as it was.", "In our tests the cohesive energies of 22 transition metals missed by 0.4 eV per atom on average, and a compound carries its elements' errors in proportion.", "The states at the Fermi level are averaged over about 0.1 eV.", "The formation energy is relative to ω-Zr (lower in r²SCAN than its usual form), ferromagnetic fcc Co (lower in r²SCAN than its usual form) and diamond Si.", "r²SCAN puts the magnetic metals Cr, Fe and Co too low in energy beside many of their compounds, so one that has been made can seem unstable, most of all where that element is among its competing phases. In our tests, the formation energies of CoSb, Co₂P, Zr₂Co, HfCo₂, FeGe, FeSi and Cr₃Si lay about 0.1 to 0.2 eV per atom above measured ones, but those of Pt's alloys with Cr or Fe (CrPt₃, FePt, FePt₃ and Fe₃Pt) lay about as far below."], "caution": "Some of these results are doubtful; see the notes after them.", "structure": {"cell": {"a": 3.511, "b": 9.704, "c": 5.168}, "sites": [["Zr", "4c", 0, 0.2997, 0.25], ["Co", "4a", 0, 0, 0], ["Si", "4c", 0, 0.5844, 0.25]], "relaxed_in": "r²SCAN", "before_relaxation": {"source": "a calculated one from the Alexandria database", "space_group": "Cmcm", "cell": {"a": 3.551, "b": 9.712, "c": 5.18}, "sites": [["Zr", "4c", 0, 0.298, 0.25], ["Co", "4a", 0, 0, 0], ["Si", "4c", 0, 0.5837, 0.25]]}}, "values": {"formation_energy_eV_per_atom": -0.759, "energy_above_hull_meV_per_atom": 55, "cohesive_energy_eV_per_atom": 5.79, "band_gap_eV": 0.0, "states_at_fermi_level_per_eV_per_atom": 0.37, "unenhanced_sommerfeld_coefficient_mJ_per_K2_per_mol_of_atoms": 0.88, "density_g_per_cm3": 6.72, "volume_Å3_per_atom": 14.68, "magnetic_order": "antiferromagnetic", "kind_of_order_is_decided_in_this_method": true, "net_moment_μB_per_formula_unit": 0.0, "dimensions_of_bonding": 3, "is_polar": false, "nearest_neighbours_Å": {"Co–Si": 2.33, "Zr–Si": 2.73}, "neighbours": {"Zr": "5 Si (2 at 2.73, 1 at 2.76 and 2 at 2.82 Å), 6 Co (4 at 2.92 and 2 at 3.18 Å) and 6 Zr (4 at 3.27 and 2 at 3.51 Å)", "Co": "4 Si at 2.33 Å, 2 Co at 2.58 Å and 6 Zr (4 at 2.92 and 2 at 3.18 Å)", "Si": "4 Co at 2.33 Å and 5 Zr (2 at 2.73, 1 at 2.76 and 2 at 2.82 Å)"}, "shortest_distances_of_other_pairs_Å": {"Si–Si": 3.06}, "lowest_mixture_of_other_formulas": [{"formula": "Zr3Co2Si3", "space_group": "Cmcm", "share_of_atoms": 0.721, "formation_energy_eV_per_atom": -0.852, "structure_is_from": "the Materials Project"}, {"formula": "Zr6Co16Si7", "space_group": "Fm-3m", "share_of_atoms": 0.261, "formation_energy_eV_per_atom": -0.599, "structure_is_from": "the Materials Project"}, {"formula": "ZrCo", "space_group": "Pm-3m", "share_of_atoms": 0.018, "formation_energy_eV_per_atom": -0.318, "structure_is_from": "the Materials Project"}], "energy_above_that_mixture_meV_per_atom": 18}, "notes_on_the_results": {"notes": ["The crystal lies 55 meV per atom above another structure of this formula, one from the Materials Project in space group Pnma. That structure has a formation energy of −0.814 eV per atom and 14.8 Å³ per atom, and is listed with 12 atoms in its primitive cell. On its own mesh of k-points, that structure's gap is zero in r²SCAN. The Materials Project or the COD lists a sample in that space group.", "DFT often gives a metal weak moments that the real one lacks, so this one's may not be real."]}, "run_times": {"relaxation_and_ground_state": ["The learned potential PET-OMat, first guess at the structure, which DFT may not use (6 atoms): 11 s on 4 vCPUs (AMD EPYC).", "r²SCAN single point, 11 runs: from 8 s (6 atoms, 480 k-points, light settings) to 46 s (12 atoms, 240 k-points, spin-polarised, light settings) on 4 vCPUs (Intel Xeon), summing to 3.7 min.", "r²SCAN single point, 7 runs (12 atoms, spin-polarised): from 16 s (288 k-points, light settings) to 93 s (576 k-points) on 16 vCPUs (Intel Xeon), summing to 4.5 min.", "r²SCAN relaxation, 2 runs (6 atoms, 480 k-points): 20 s (5 steps) and 25 s (6 steps) on 4 vCPUs (Intel Xeon).", "r²SCAN relaxation, 2 runs (12 atoms, 576 k-points, spin-polarised, 5 steps): 78 s to 2.7 min each on 16 vCPUs (Intel Xeon).", "r²SCAN single point with band energies (12 atoms, 576 k-points, bands at 366 k-points, spin-polarised): 2.3 min on 16 vCPUs (Intel Xeon).", "Together these used 3.2 vCPU-hours."]}}